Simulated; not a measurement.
{"formula": "Cu2AgAu", "space_group": "P4/mmm", "property": "Mössbauer parameters", "of": {"nucleus": "197Au"}, "method": {"name": "r²SCAN", "program": "dft", "known_error": "Those of linear gold(I) were 11 to 38% too small, and those of square-planar gold(III) up to 1.9 mm/s off, most of all where the measured one is near zero."}, "notes": ["Spin–orbit coupling is left out, which can move the gradients at and beside Au. In our tests it moved some heavy elements' by next to nothing, and Bi's in Bi₂Se₃ by over half."], "values": {"sites": {"Au": {"isomer_shift_mm_per_s": null, "quadrupole_splitting_mm_per_s": 0.16, "Vzz_1e21_V_per_m2": 1.54, "asymmetry": 0, "Vzz_axis": "along c"}}}, "structure": {"cell": {"a": 4.018, "c": 3.58}, "sites": [["Cu", "2e", 0, 0.5, 0.5], ["Ag", "1a", 0, 0, 0], ["Au", "1c", 0.5, 0.5, 0]], "relaxed_in": "r²SCAN", "starting_structure": "a calculated one from the Alexandria database"}, "ground_state": {"method": "r²SCAN", "program": "dft", "energy_above_hull_meV_per_atom": 59, "magnetic_order": "none"}, "notes_on_the_results": {"notes": ["The parameters are for atoms at rest. Velocities are for the γ ray of 77.3 keV. The splitting has the sign of eQVzz, for the ground level's tabulated quadrupole moment Q of +547 mb (Stone, IAEA, INDC(NDS)-0833, 2021).", "At Au the isomer shift comes out as +2.19 mm/s.", "By Löwdin's projections in the DFT code, Au's d orbitals hold 9.76 electrons, and dxy + dx²−y² − (dxz + dyz)/2 − dz² is −0.01, with z along the axis of Vzz. These counts move charge from anions to cations, so they compare only between sites with like neighbours, and to about 0.03 electron. A positive imbalance makes Vzz more positive, but uneven p orbitals, which aren't counted, often outweigh it.", "The isomer shift is against a source in Pt, from the density at the nucleus by a straight line that is fitted to the measured shifts of 12 sites. It misses those by nearly a fifth of their range, so the shift isn't given as a value."]}, "run_times": {"this_property": ["r²SCAN single point with electric field gradients (4 atoms, 16,800 k-points): 73 s on 4 vCPUs (Intel Xeon).", "r²SCAN single point with electric field gradients on a coarser k-mesh as a check (4 atoms, 6,400 k-points): 69 s on 4 vCPUs (Intel Xeon).", "r²SCAN single point (4 atoms, 3,718 k-points): 29 s on 4 vCPUs (AMD EPYC).", "Together these used 11 vCPU-minutes."]}}